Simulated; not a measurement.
{"formula": "La2MgRhO6", "space_group": "P2_1/c", "property": "refractive index and optical absorption", "method": {"name": "r²SCAN by independent particles, moved to HSE06's gap, without excitons, local fields, phonons or spin–orbit coupling", "program": "dft", "known_error": "We have no test on magnets, and in our tests on 54 other crystals with direct gaps over 1.2 eV, it missed the refractive index measured below the gap by 3% on average."}, "notes": ["The onsets share the error of HSE06's gap. In our one test on a magnet of a 4d or 5d metal HSE06's gap was about 2 eV wider than the measured one, and in 44 magnetic insulators of 3d metals it missed by 0.7 eV on average.", "Coordinates of k are in the reciprocal axes of the conventional cell.", "The remaining notes are on the crystal's structure and ground state.", "r²SCAN can choose the wrong magnetic order, or give one to a crystal that really has none."], "caution": "Some of these results are doubtful; see the notes after them.", "values": {"refractive_index_at_long_wavelengths": 2.64, "electronic_permittivity": 6.96, "refractive_index_at_589_nm": 0.85, "refractive_index_at_589_nm_by_polarisation": {"along b": 0.64, "at 54° from c": 0.69, "at 19° from a": 1.21}, "birefringence_at_long_wavelengths": 0.264, "birefringence_at_589_nm": 0.569, "abbe_number": null, "onset_of_direct_absorption_at_1_per_μm_eV": 1.57, "onset_above_band_gap_eV": 0.07, "onset_of_direct_absorption_at_10_per_μm_eV": 1.59, "direct_absorption_at_589_nm_per_μm": 30, "efficiency_of_an_ideal_solar_cell_0.5_μm_thick_by_direct_absorption_percent": 22.4}, "structure": {"cell": {"a": 5.583, "b": 5.621, "c": 9.595, "beta": 125.2}, "sites": [["La", "4e", 0.2393, 0.0388, 0.7487], ["Mg", "2a", 0, 0, 0], ["Rh", "2d", 0.5, 0, 0.5], ["O", "4e", 0.1673, 0.2113, 0.4549], ["O", "4e", 0.2531, 0.7176, 0.459], ["O", "4e", 0.3319, 0.0162, 0.2538]], "relaxed_in": "r²SCAN", "starting_structure": "a measured one from the Crystallography Open Database"}, "ground_state": {"method": "r²SCAN", "program": "dft", "energy_above_hull_meV_per_atom": 0, "magnetic_order": "ferromagnetic", "kind_of_order_is_decided_in_this_method": false}, "notes_on_the_results": {"notes": ["Every transition is moved up by 1.38 eV, which makes the least direct gap 1.57 eV, as in HSE06. The band gap in HSE06 is 1.50 eV, and without phonons nothing is absorbed between the two.", "The transition across r²SCAN's least direct gap, at a point near k = (0.49, 0.43, −0.02), is weak: its Kane energy 2|p|²/m is 0.05 eV, as a mean over polarisations. Several states lie at each end, and the Kane energy is summed over those at one end. No transition at that point up to 3.0 eV higher has a mean Kane energy of 1 eV. But absorption is strong just above that gap, so the transition across the least direct gap doesn't describe the edge.", "The polarisations' onsets lie close together: their spread, from where one reaches 1 per μm to where all do, is 0.02 eV.", "Up to 9 eV, the mean ε₂, smoothed, has 5 peaks, of which the lowest in energy and the most prominent are 13 at 1.8 eV, 2.6 at 3.2 eV, 6.6 at 6.1 eV and 6.0 at 8.1 eV.", "Light of 589 nm lies above the direct gap, so the index there is the real part of a complex one, which we haven't tested and which can change fast with the wavelength. The mean index doesn't rise from 656 nm to 486, where it is 2.74 and 1.94, so it has no Abbe number.", "The mean indices, the absorption, its onsets and the efficiency are from n and k averaged over the three principal polarisations, whose permittivities are the eigenvalues of the complex tensor. The electronic permittivity is the mean of those eigenvalues in the static limit, and so needn't be the mean index squared. At 589 nm the three polarisations have indices of 0.64, 0.69 and 1.20, and coefficients 4πk/λ of 39, 37 and 13 per μm. Where the polarisations differ much, a real film or powder can be far from their mean, depending on its grains' size and orientation. Strong transitions at lower photon energies push at least one polarisation's ε₁ near or below zero there. Local fields and those transitions' lifetimes would move and weaken that resonance, so the values at this wavelength are only rough.", "Sunlight (AM1.5G) offers 28.9 mA/cm² above the band gap of 1.50 eV, of which a film 500 nm thick on a mirror, with no reflection at its front, absorbs 20.4. With only the radiative loss of a perfect absorber with that gap, a film's efficiency would be 22.4%. That is as uncertain as the absorption near the edge.", "The shift exceeds the gap that it corrects, so the strength of the absorption near the edge is uncertain. Where that absorption is strong, the index is uncertain too, even at long wavelengths. In a magnet one shift for all transitions is crude, and those within an ion's own shell, which colour many such crystals, are missing. r²SCAN misplaces the f levels of La, so the transitions from or to them are unreliable.", "HSE06 can hold up moments and open a false gap in a compound of a 4d or 5d metal that is really a metal, as many ruthenates and molybdates are.", "The remaining notes are on the crystal's structure and ground state.", "The magnetic order is undecided, since the lowest states are too close to rank with confidence.", "The gap depends on the order: in r²SCAN and on the same k-points, another state, with opposed spins and no net moment, has a gap of 0.28 eV.", "Without a U, the gap in r²SCAN of a compound with moments on an open d shell can be several times too narrow.", "The ground state leaves out spin–orbit coupling, which is strong on Rh, and can change or remove the moments, and with them the order and any gap."]}, "run_times": {"this_property": ["HSE06 single point with band energies (20 atoms, 36 k-points, bands at 9 k-points, spin-polarised): 5.0 min on 16 vCPUs (AMD EPYC).", "r²SCAN single point with independent-particle optics, 2 runs (20 atoms, 448 k-points, spin-polarised): 3.2 min (1 k-point for the optics, 82 empty bands) and 44 min (114 empty bands) on 16 vCPUs.", "Together these used 14 vCPU-hours."]}}